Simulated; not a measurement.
{"formula": "Ca2PtTe4O10Cl2", "space_group": "P-1", "property": "orbital make-up of the electronic states", "method": {"name": "r²SCAN, with Löwdin's projections of the states", "program": "our DFT code", "known_error": "In our tests on 61 crystals, our DFT code and VASP agreed within 0.05 eV on a centre and 1 point on a share nine times in ten, but another choice of orbitals often changes a share by 10 to 60% of itself, and typically moves a centre by 0.1 eV, or by 0.3 for an early metal's d and 0.7 for a metal's p."}, "notes": ["Our DFT code projects the states on free atoms' orbitals, made orthogonal by Löwdin's method, and our own script averages over energy, so counts and shares are approximate.", "A shell's centre is the mean energy of the middle 80% of its filled states, over all its element's atoms, and its marks are the means around their 10% and 90% points. Its count includes its share of the bonds, so a formally empty shell has one too.", "What a shell has below the lowest energy that is counted, as in the 2s bands of N, O and F, is left out, so its count can be short.", "Energies are from the valence-band top, and states are counted down to −12 eV, or −17 for Te 5s. A shell may have gaps between its marks, so its centre is a mean and needn't be a level. Weight in a distant band can pull a mark far out, and the centre too.", "The shares of the highest filled and the lowest empty state are means over any states that are degenerate with them. Those within 0.3 eV can differ, since a flatter band nearby can outweigh that state.", "The rest of the states lies in shells that aren't named, such as most elements' outer s, or in no orbital, as between the atoms. Most metals' empty p shells aren't projected on, so their neighbours' counts and shares take in part of that weight.", "The empty d shell of Ca is projected on for the shares, and not for the counts.", "The d shell of Ca is wide enough to take in part of the neighbours' states, so its weight in the filled states can be too high.", "These states are calculated without spin–orbit coupling, which would split Pt 5d and Te 5p.", "The remaining notes are on the crystal's structure and ground state.", "In our tests on compounds of Rh, Ir, Pd, Pt or Au with oxygen or a halogen, the gap in r²SCAN was typically 30 to 50% narrower than HSE06's, which may itself be too wide.", "With spin–orbit coupling a gap in r²SCAN is usually too narrow, so it needn't be nearer the real one than the gap without."], "values": {"filled_shells": {"Pt 5d": {"electrons_per_atom": 8.4, "centre_eV": -1.64, "lower_mark_eV": -5.9, "upper_mark_eV": -0.1}, "Te 5s": {"electrons_per_atom": 1.4, "centre_eV": -9.27, "lower_mark_eV": -11.6, "upper_mark_eV": -2.0}, "Te 5p": {"electrons_per_atom": 1.9, "centre_eV": -5.19, "lower_mark_eV": -6.9, "upper_mark_eV": -2.0}, "Cl 3p": {"electrons_per_atom": 5.6, "centre_eV": -2.12, "lower_mark_eV": -4.0, "upper_mark_eV": -1.1}, "O 2p": {"electrons_per_atom": 5.0, "centre_eV": -3.84, "lower_mark_eV": -7.0, "upper_mark_eV": -1.8}}, "shares_within_0.3_eV_of_the_valence_band_top_percent": {"Pt 5d": 61, "O 2p": 23, "Cl 3p": 8, "Te 5p": 2, "Te 5s": 1, "the rest": 5}, "shares_within_0.3_eV_of_the_conduction_band_bottom_percent": {"Pt 5d": 34, "Te 5p": 26, "O 2p": 23, "Cl 3p": 2, "Ca 3d": 2, "Te 5s": 1, "the rest": 13}, "shares_of_the_highest_filled_state_percent": {"Pt 5d": 58, "Cl 3p": 18, "O 2p": 11, "Te 5p": 3, "Te 5s": 1, "the rest": 9}, "shares_of_the_lowest_empty_state_percent": {"Pt 5d": 33, "Te 5p": 29, "O 2p": 18, "Cl 3p": 3, "Ca 3d": 2, "Te 5s": 1, "the rest": 14}}, "structure": {"cell": {"a": 5.403, "b": 7.354, "c": 8.888, "alpha": 74.24, "beta": 77.11, "gamma": 77.78}, "sites": [["Ca", "2i", 0.1742, 0.1048, 0.6004], ["Pt", "1a", 0, 0, 0], ["Te", "2i", 0.3579, 0.5936, 0.642], ["Te", "2i", 0.4115, 0.1688, 0.1249], ["Cl", "2i", 0.104, 0.5418, 0.1867], ["O", "2i", 0.1136, 0.0496, 0.1849], ["O", "2i", 0.1642, 0.8006, 0.5299], ["O", "2i", 0.3327, 0.3977, 0.5297], ["O", "2i", 0.3449, 0.0679, 0.8748], ["O", "2i", 0.4598, 0.1472, 0.3351]], "relaxed_in": "r²SCAN", "starting_structure": "a calculated one from the Open Quantum Materials Database"}, "ground_state": {"method": "r²SCAN", "program": "our DFT code", "energy_above_hull_meV_per_atom": 15, "magnetic_order": "none"}, "run_times": {"this_property": ["Our DFT code, r²SCAN single point with density of states, 2 runs (19 atoms, 60 k-points, 616-point k-mesh for the density of states): 89 to 98 s each on 16 vCPUs (Intel Xeon).", "Of these, the runs added for the analysis of the shells (methods run: r²SCAN) used 24 vCPU-minutes.", "Of these, the runs added for the analysis of the band edges (methods run: r²SCAN) used 26 vCPU-minutes.", "A calculation may also rest on runs that weren't added for it."]}}